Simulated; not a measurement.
{"formula": "LaCuGe3", "space_group": "P2/m", "property": "relaxed structure and formation energy", "method": {"name": "r²SCAN", "program": "dft", "known_error": "On alloys and other crystals with few anions or none in our tests, it missed measured formation enthalpies by 0.05 eV per atom and volumes by 1.5% on average. Its competing phases and elements may have used any of our builds. Put on one zero, their energies agreed within 0.13 meV per atom in nine of ten, but about one magnetic run in fifty ended in another state."}, "notes": ["A learned potential took the relaxation's first steps, and DFT finished it. No distortion of lower symmetry was looked for, except any that an order of spins or orbitals brings, so the crystal may be unstable against one.", "The hull is built from a list of measured and predicted phases of these elements, in the same method. Most of those were relaxed by a learned potential and then loosely by DFT, which in a few left the potential's cell as it was.", "In our tests the cohesive energies of 22 transition metals missed by 0.4 eV per atom on average, and a compound carries its elements' errors in proportion.", "The states at the Fermi level are averaged over about 0.1 eV.", "A label such as Ge1 counts that element's sites, in the structure's order.", "The formation energy is relative to double hcp La, fcc Cu and diamond Ge.", "Our list of phases has no other structure of this formula, so none was compared."], "structure": {"cell": {"a": 4.306, "b": 4.286, "c": 11.119, "beta": 100.92}, "sites": [["La", "2m", 0.1628, 0, 0.3344], ["Cu", "2n", 0.3501, 0.5, 0.7821], ["Ge", "2m", 0.4896, 0, 0.1099], ["Ge", "2n", 0.0865, 0.5, 0.1113], ["Ge", "2n", 0.2818, 0.5, 0.5617]], "relaxed_in": "r²SCAN", "before_relaxation": {"source": "a calculated one from the Alexandria database", "space_group": "P2/m", "cell": {"a": 4.33, "b": 4.295, "c": 11.223, "beta": 100.94}, "sites": [["La", "2m", 0.1656, 0, 0.3348], ["Cu", "2n", 0.3534, 0.5, 0.7799], ["Ge", "2m", 0.4917, 0, 0.1104], ["Ge", "2n", 0.0813, 0.5, 0.1119], ["Ge", "2n", 0.2808, 0.5, 0.5612]]}}, "values": {"formation_energy_eV_per_atom": -0.496, "energy_above_hull_meV_per_atom": 47, "cohesive_energy_eV_per_atom": 4.39, "band_gap_eV": 0.0, "states_at_fermi_level_per_eV_per_atom": 0.22, "unenhanced_sommerfeld_coefficient_mJ_per_K2_per_mol_of_atoms": 0.51, "density_g_per_cm3": 6.93, "volume_Å3_per_atom": 20.15, "magnetic_order": "none", "dimensions_of_bonding": 3, "is_polar": false, "nearest_neighbours_Å": {"Cu–Ge": 2.4, "Ge–Ge": 2.45, "La–Ge": 3.09}, "neighbours": {"La": "10 Ge at 3.09 to 3.45 Å and 4 Cu (2 at 3.17 and 2 at 3.42 Å)", "Cu": "5 Ge (1 at 2.40, 1 at 2.41 and 3 at 2.49 Å) and 4 La (2 at 3.17 and 2 at 3.42 Å)", "Ge1": "3 Ge (1 at 2.46 and 2 at 2.76 Å), 2 Cu at 2.49 Å and 2 La at 3.09 and 3.45 Å [2 more Ge at 3.34 Å]", "Ge2": "2 Cu at 2.40 and 2.49 Å, 3 Ge (1 at 2.45 and 2 at 2.76 Å) and 2 La at 3.25 Å", "Ge3": "1 Cu at 2.41 Å, 2 Ge at 2.53 and 2.55 Å and 6 La (2 at 3.23, 2 at 3.26 and 2 at 3.28 Å)"}, "lowest_mixture_of_other_formulas": [{"formula": "LaCuGe2", "space_group": "Cmcm", "share_of_atoms": 0.8, "formation_energy_eV_per_atom": -0.678, "structure_is_from": "the Materials Project"}, {"formula": "Ge", "share_of_atoms": 0.2}], "energy_above_that_mixture_meV_per_atom": 47}, "notes_on_the_results": {"notes": ["The relaxed crystal is itself among the listed phases, one from Alexandria.", "No lower state came from starting with parallel spins.", "It has no gap, as the valence and conduction bands overlap, by at least 0.58 eV."]}, "run_times": {"relaxation_and_ground_state": ["The learned potential PET-MAD, first guess at the structure, which DFT may not use (10 atoms): 14 s on 4 vCPUs (AMD EPYC).", "r²SCAN single point, 2 runs (10 atoms): 15 s (50 k-points, spin-polarised) and 15 s (168 k-points, light settings) on 4 vCPUs (AMD EPYC).", "r²SCAN single point, 3 runs (10 atoms): from 8 s (168 k-points, spin-polarised, light settings) to 15 s (480 k-points) on 16 vCPUs (AMD EPYC), summing to 34 s.", "r²SCAN relaxation, 2 runs (10 atoms): 17 s (210 k-points, 7 steps) and 26 s (480 k-points, 5 steps) on 16 vCPUs (AMD EPYC).", "r²SCAN single point with band energies, 4 runs (10 atoms, 240 k-points): from 11 s (bands at 27 k-points) to 35 s (bands at 1,032 k-points) on 16 vCPUs, summing to 77 s.", "Together these used 44 vCPU-minutes."]}}